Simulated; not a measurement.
{"formula": "LaCeCuS4", "space_group": "P2_1/m", "property": "plasma frequency and Fermi velocity", "method": {"name": "r²SCAN", "program": "The DFT code and BoltzTraP2 26.3.1", "known_error": "In our tests on 28 metals, its plasma frequencies missed the measured ones by 13% in the median and were mostly too high, most of all in the magnets Fe and FeSn, at 1.7 and 2.6 times the measured."}, "notes": ["BoltzTraP2 interpolated the bands from 10784 irreducible k-points. The sums over the Fermi surface are at 300 K, without spin–orbit coupling. The plasma frequency is Drude's, unscreened. All electrons are taken to have one mean free path λ, which isn't calculated. Correlations that make electrons heavier are left out.", "These are the figures of the magnetic order that is given, and can change much with that order.", "Where Ce's 4f states lie at the Fermi level, their correlation can make the real velocity and plasma frequency far lower.", "The remaining notes are on the crystal's structure and ground state.", "r²SCAN leaves the 4f electron of trivalent Ce at the Fermi level, which can make an insulator a metal. A partly filled 4f shell has several states in r²SCAN, and a calculation can end in one that is up to 0.1 eV per atom above the lowest.", "r²SCAN can give a metal moments that are too large, or that the real one lacks, and can choose the wrong order."], "caution": "Some of these results are doubtful; see the notes after them.", "structure": {"cell": {"a": 6.727, "b": 5.814, "c": 8.128, "beta": 107.38}, "sites": [["La", "2e", 0.231, 0.25, 0.432], ["Ce", "2e", 0.2455, 0.25, 0.9378], ["Cu", "2e", 0.7426, 0.25, 0.8115], ["S", "2e", 0.9306, 0.25, 0.6194], ["S", "2e", 0.9233, 0.25, 0.0963], ["S", "4f", 0.4872, 0.5124, 0.7462]], "relaxed_in": "r²SCAN", "starting_structure": "a calculated one from the Alexandria database"}, "values": {"plasma_frequency_eV": 2.65, "rms_fermi_velocity_1e5_m_per_s": 3.91, "resistivity_times_mean_free_path_1e-16_ohm_m2": 46.0, "lowest_plasma_frequency_eV": 0.12, "highest_plasma_frequency_eV": 4.59, "resistivity_times_mean_free_path_along_best_axis_1e-16_ohm_m2": 15.5, "resistivity_times_mean_free_path_along_worst_axis_1e-16_ohm_m2": null, "spin_polarisation_of_current_percent": -19}, "ground_state": {"method": "r²SCAN", "program": "dft", "energy_above_hull_meV_per_atom": 32, "magnetic_order": "ferromagnetic", "kind_of_order_is_decided_in_this_method": false}, "notes_on_the_results": {"notes": ["The plasma frequency is 4.59 eV along b, 0.22 at 11° from a and 0.12 at 11° from the normal to the ab plane, with a root mean square of 2.65.", "The resistivity times λ is 15.5 × 10⁻¹⁶ Ω m² along b, 2100 at 19° from [10−1] and 3400 at 8° from [101], with a harmonic mean of 46.0. A product of over 999 isn't given as a value, since it is only rough, and the k-mesh's noise can make it far too low.", "The mean plasma frequency is 1.69 eV for the majority spin and 2.04 eV for the minority spin, which add in squares. In these sums the two spins have 0.34 and 0.05 states per eV and atom, with root-mean-square velocities of 2.66 and 8.60 × 10⁵ m/s. With one relaxation time, the current's spin polarisation is 19%, in favour of the minority spin.", "A plasma frequency under 0.2 eV may be mostly the k-mesh's noise.", "Its free electrons move almost only along one direction. Such a metal often opens a gap by a Peierls distortion, which needs a larger cell or less symmetry than the relaxation allows.", "The remaining notes are on the crystal's structure and ground state.", "The magnetic order is undecided, since the states that were compared may fill their orbitals differently."]}, "run_times": {"this_property": ["r²SCAN single point with band energies, 37 runs (14 atoms, 288 k-points, spin-polarised): from 1.7 min (bands at 320 k-points) to 9.3 min (bands at 568 k-points) on 16 vCPUs, summing to 3.0 h.", "BoltzTraP2, band interpolation and Boltzmann transport, 4 runs (14 atoms, 6 bands): from 3 s (75 irreducible k-points) to 14 s (1,378 irreducible k-points) on 4 vCPUs (AMD EPYC), summing to 23 s.", "BoltzTraP2, band interpolation and Boltzmann transport, 2 runs (14 atoms, 6 bands): 34 s (3,876 irreducible k-points) and 6.2 min (10,784 irreducible k-points) on 32 vCPUs (AMD EPYC).", "Together these used 52 vCPU-hours."]}}